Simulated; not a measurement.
{"formula": "Rb2Tl2PtO6", "space_group": "C2/m", "property": "band gap", "method": {"name": "HSE06, without phonons or spin–orbit coupling, but for the values that name the coupling", "program": "dft", "known_error": "We have no test on such crystals, and in our tests on nine compounds of Pd, Pt or Ir without moments, none an oxide, fluoride or chloride, HSE06 missed the measured gap by 0.3 eV on average, either way."}, "notes": ["The change that spin–orbit coupling makes to the gap is from HSE06 made self-consistent with it.", "Coordinates of k are in the reciprocal axes of the conventional cell."], "structure": {"cell": {"a": 5.859, "b": 9.963, "c": 6.724, "beta": 107.17}, "sites": [["Rb", "4g", 0, 0.1701, 0], ["Tl", "4h", 0, 0.3349, 0.5], ["Pt", "2c", 0, 0, 0.5], ["O", "4i", 0.2352, 0, 0.3332], ["O", "8j", 0.204, 0.1483, 0.6684]], "relaxed_in": "r²SCAN", "starting_structure": "a guess, made by putting other elements into another crystal's structure, and relaxing or resizing it with learned potentials"}, "values": {"band_gap_eV": 2.36, "gap_type": "indirect", "valence_top_at": "zone-boundary point k = (0, 1, 0.5)", "conduction_bottom_at": "Γ", "least_direct_gap_eV": 2.61, "least_direct_gap_at": "Γ", "band_gap_with_spin_orbit_eV": 2.29, "least_direct_gap_with_spin_orbit_eV": 2.56}, "ground_state": {"method": "r²SCAN", "program": "dft", "energy_above_hull_meV_per_atom": 0, "band_gap_eV": 1.48, "band_gap_with_spin_orbit_eV": 1.42, "magnetic_order": "none"}, "run_times": {"this_property": ["HSE06 single point with band energies, 2 runs (11 atoms): 18 s (3×3×3 k-mesh, bands at 1 k-point) and 27 s (100 k-points, bands at 5 k-points) on 16 vCPUs (Intel Xeon).", "HSE06+SOC single point with band energies (11 atoms, 3×3×3 k-mesh, bands at 1 k-point): 48 s on 16 vCPUs (AMD EPYC).", "Together these used 25 vCPU-minutes."]}}